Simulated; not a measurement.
{"formula": "CaLa3Rh4O12", "space_group": "Pm", "property": "relaxed structure and formation energy", "method": {"name": "r²SCAN", "program": "dft", "known_error": "On oxides and halides in our tests, it missed measured formation enthalpies by 0.07 eV per atom and volumes by 1% on average. Its competing phases and elements may have used any of our builds. Put on one zero, their energies agreed within 0.13 meV per atom in nine of ten, but about one magnetic run in fifty ended in another state."}, "notes": ["A learned potential took the relaxation's first steps, and DFT finished it. No distortion of lower symmetry was looked for, except any that an order of spins or orbitals brings, so the crystal may be unstable against one.", "The hull is built from a list of measured and predicted phases of these elements, in the same method. Most of those were relaxed by a learned potential and then loosely by DFT, which in a few left the potential's cell as it was.", "In our tests the cohesive energies of 22 transition metals missed by 0.4 eV per atom on average, and a compound carries its elements' errors in proportion.", "The states at the Fermi level are averaged over about 0.1 eV.", "A label such as La1 counts that element's sites, in the structure's order.", "The formation energy is relative to fcc Ca, double hcp La, fcc Rh and O₂ molecules.", "Our list of phases has no other structure of this formula, so none was compared.", "Without a U, r²SCAN can turn an insulating oxide or halide with moments into a metal.", "r²SCAN can give a metal moments that are too large, or that the real one lacks, and can choose the wrong order."], "caution": "Some of these results are doubtful; see the notes after them.", "values": {"formation_energy_eV_per_atom": -2.267, "energy_above_hull_meV_per_atom": 5, "cohesive_energy_eV_per_atom": 5.75, "band_gap_eV": 0.0, "states_at_fermi_level_per_eV_per_atom": 0.35, "unenhanced_sommerfeld_coefficient_mJ_per_K2_per_mol_of_atoms": 0.83, "density_g_per_cm3": 7.2, "volume_Å3_per_atom": 12.23, "magnetic_order": "ferromagnetic", "kind_of_order_is_decided_in_this_method": false, "net_moment_μB_per_formula_unit": 0.98, "dimensions_of_bonding": 3, "is_polar": true, "nearest_neighbours_Å": {"Rh–O": 2.0, "Ca–O": 2.31, "La–O": 2.36}, "neighbours": {"Ca": "8 O (4 at 2.31 to 2.34 and 4 at 2.63 to 2.76 Å) [1 more O at 3.26 Å]", "La1, La2 and La3": "8 O at 2.36 to 2.74 Å [1 more O at 3.18 to 3.21 Å]", "Rh1 and Rh2": "6 O at 2.00 to 2.07 Å [RhO₆ octahedron, angles 87 to 94°]", "O1 and O2": "2 Rh at 2.00 to 2.01 Å (145 to 147° apart), 1 Ca at 2.31 to 2.34 Å and 1 La at 2.38 to 2.46 Å", "O3 and O4": "2 Rh at 2.05 to 2.06 Å (151° apart) and 2 La at 2.36 to 2.47 Å", "O5": "2 Rh at 2.06 and 2.07 Å (147° apart), 1 Ca at 2.34 Å and 2 La at 2.63 and 2.74 Å", "O6": "2 Rh at 2.05 Å (150° apart), 2 La at 2.39 and 2.69 Å and 1 Ca at 2.63 Å", "O7": "2 Rh at 2.05 and 2.06 Å (148° apart) and 3 La (1 at 2.40, 1 at 2.65 and 1 at 2.71 Å)", "O8": "2 Rh at 2.05 and 2.06 Å (148° apart), 2 La at 2.39 and 2.59 Å and 1 Ca at 2.76 Å"}, "shortest_distances_of_other_pairs_Å": {"Ca–Rh": 3.16, "La–Rh": 3.17, "Ca–La": 3.81, "Rh–Rh": 3.83, "La–La": 3.84}, "lowest_mixture_of_other_formulas": [{"formula": "LaRhO3", "space_group": "Pnma", "share_of_atoms": 0.75, "formation_energy_eV_per_atom": -2.389, "structure_is_from": "the Materials Project"}, {"formula": "CaRhO3", "space_group": "Cmcm", "share_of_atoms": 0.25, "formation_energy_eV_per_atom": -1.919, "structure_is_from": "the Materials Project"}], "energy_above_that_mixture_meV_per_atom": 5}, "structure": {"cell": {"a": 5.471, "b": 7.823, "c": 5.718, "beta": 89.96}, "sites": [["Ca", "1a", 0.0006, 0, -0.0016], ["La", "1a", 0.4655, 0, 0.5021], ["La", "1b", 0.495, 0.5, 0.6189], ["La", "1b", 0.967, 0.5, 0.1155], ["Rh", "2c", 0.4816, 0.245, 0.0611], ["Rh", "2c", 0.9814, 0.2457, 0.5613], ["O", "1a", 0.5884, 0, 0.0882], ["O", "1a", 0.888, 0, 0.603], ["O", "1b", 0.0697, 0.5, 0.5328], ["O", "1b", 0.3907, 0.5, 0.039], ["O", "2c", 0.1735, 0.1975, 0.2573], ["O", "2c", 0.2878, 0.205, 0.7601], ["O", "2c", 0.6776, 0.295, 0.3597], ["O", "2c", 0.7806, 0.3001, 0.8556]], "relaxed_in": "r²SCAN", "before_relaxation": {"source": "a guess, made by putting other elements into another crystal's structure, and relaxing or resizing it with learned potentials", "space_group": "Pm", "cell": {"a": 5.506, "b": 7.83, "c": 5.672, "beta": 90.11}, "sites": [["Ca", "1a", 0, 0, 0], ["La", "1a", 0.466, 0, 0.502], ["La", "1b", 0.4933, 0.5, 0.6203], ["La", "1b", 0.9679, 0.5, 0.1168], ["Rh", "2c", 0.4816, 0.2448, 0.0615], ["Rh", "2c", 0.9808, 0.2456, 0.5612], ["O", "1a", 0.593, 0, 0.0844], ["O", "1a", 0.8845, 0, 0.6033], ["O", "1b", 0.0719, 0.5, 0.5377], ["O", "1b", 0.3882, 0.5, 0.0467], ["O", "2c", 0.1731, 0.196, 0.2559], ["O", "2c", 0.2889, 0.2059, 0.7573], ["O", "2c", 0.679, 0.296, 0.3597], ["O", "2c", 0.7781, 0.3022, 0.8552]]}}, "notes_on_the_results": {"notes": ["Through its 8 O, Ca shares faces with 2 Rh, edges with 4 La and 4 Rh, and corners with 6 La and 2 Rh. Through its 8 O, La1 shares faces with 2 Rh, edges with 2 Ca, 2 La and 4 Rh, and corners with 2 Ca, 4 La and 2 Rh. Through its 8 O, La2 shares faces with 2 Rh, edges with 4 La and 4 Rh, and corners with 4 Ca, 2 La and 2 Rh. Through its 8 O, La3 shares faces with 2 Rh, edges with 2 Ca, 2 La and 4 Rh, and corners with 6 La and 2 Rh. Through its 6 O, Rh1 shares faces with 2 La, edges with 2 Ca and 2 La, and corners with 2 La and 6 Rh (Rh–O–Rh 145 to 151°). Through its 6 O, Rh2 shares faces with 1 Ca and 1 La, edges with 4 La, and corners with 1 Ca, 1 La and 6 Rh (Rh–O–Rh 147 to 151°).", "The relaxed crystal is itself among the listed phases, one built by analogy with a form of CaLa₃Mn₄O₁₂.", "The magnetic order is undecided, since the lowest states are too close to rank with confidence.", "Its Fermi level lies about 0.3 eV below a gap of about 0.6 eV, with 1 hole between them for every 20 atoms."]}, "run_times": {"relaxation_and_ground_state": ["The learned potential PET-MAD, first guess at the structure, which DFT may not use (20 atoms): 12 s on 4 vCPUs (AMD EPYC).", "r²SCAN single point, 2 runs (20 atoms): 15 s (72 k-points, light settings) and 36 s (36 k-points, spin-polarised) on 4 vCPUs (AMD EPYC).", "r²SCAN single point, 9 runs: from 11 s (20 atoms, 72 k-points, spin-polarised, light settings) to 75 s (20 atoms, 400 k-points, spin-polarised) on 16 vCPUs (AMD EPYC), summing to 4.2 min.", "r²SCAN relaxation, 2 runs (20 atoms): 46 s (150 k-points, spin-polarised, 6 steps) and 51 s (400 k-points, 4 steps) on 16 vCPUs (AMD EPYC).", "r²SCAN single point with band energies, 2 runs (20 atoms, 400 k-points, spin-polarised): 67 s (bands at 15 k-points) and 1.9 min (bands at 272 k-points) on 16 vCPUs (AMD EPYC).", "Together these used 2.4 vCPU-hours."]}}